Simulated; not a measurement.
{"formula": "ZrNb14W", "space_group": "Cmmm", "property": "electric field gradients and quadrupole couplings", "method": {"name": "r²SCAN", "program": "dft", "known_error": "In our tests on 74 crystals, 83 quadrupole couplings of various elements lay typically 10% from the measured ones, and within 25% four times in five, though small ones can be far off."}, "notes": ["Spin–orbit coupling is left out, which can move the gradients at and beside W. In our tests it moved some heavy elements' by next to nothing, and Bi's in Bi₂Se₃ by over half."], "caution": "Some of these results are doubtful; see the notes after them.", "structure": {"cell": {"a": 6.629, "b": 9.37, "c": 9.32}, "sites": [["Zr", "2a", 0, 0, 0], ["Nb", "2c", 0.5, 0, 0.5], ["Nb", "2d", 0, 0, 0.5], ["Nb", "4e", 0.25, 0.25, 0], ["Nb", "4f", 0.25, 0.25, 0.5], ["Nb", "8n", 0, 0.2483, 0.249], ["Nb", "8o", 0.2579, 0, 0.2514], ["W", "2b", 0.5, 0, 0]], "relaxed_in": "r²SCAN", "starting_structure": "a calculated one from the Alexandria database"}, "values": {"sites": null}, "ground_state": {"method": "r²SCAN", "program": "dft", "energy_above_hull_meV_per_atom": 41, "magnetic_order": "none"}, "notes_on_the_results": {"notes": ["The gradients are for atoms at rest. Vzz is the tensor's principal value of largest size, in 10²¹ V/m², and η its asymmetry. C_Q is the size of eQVzz/h, for ⁹³Nb, which has spin 9/2 and Q = −320 mb (Stone, IAEA, INDC(NDS)-0833, 2021). A site's number counts its element's sites in the structure's order. None is given as a value, since a gradient at Nb didn't settle.", "The gradient at Nb1 didn't settle, since its Vzz of about −0.05 changes by 0.07 on a coarser mesh of k-points.", "At Nb2, Vzz = −0.91 along b and η = 0.55, so ⁹³Nb has C_Q = 7.01 MHz and its highest NQR line at 1.14 MHz. A coarser mesh of k-points changes it by 19%.", "At Nb3, Vzz = +6.11 towards a neighbouring Zr and η = 0.89, so ⁹³Nb has C_Q = 47.3 MHz and its highest NQR line at 7.35 MHz.", "At Nb4, Vzz = −0.33 towards a neighbouring Nb and η = 0.47, so ⁹³Nb has C_Q = 2.54 MHz and its highest NQR line at 0.416 MHz. A coarser mesh of k-points changes it by 23%.", "At Nb5, Vzz = +1.02 at 52° to its shortest bond (to Nb) and η = 0.39, so ⁹³Nb has C_Q = 7.89 MHz and its highest NQR line at 1.30 MHz. A coarser mesh of k-points changes it by 12%.", "At Nb6, Vzz = +3.66 along its bonds to Nb and Zr and η = 0.75, so ⁹³Nb has C_Q = 28.3 MHz and its highest NQR line at 4.50 MHz.", "By Löwdin's projections, Nb3's d orbitals hold 4.38 electrons, and dxy + dx²−y² − (dxz + dyz)/2 − dz² is −0.04, with z along the axis of Vzz; Nb5's d orbitals hold 4.35 electrons, and dxy + dx²−y² − (dxz + dyz)/2 − dz² is 0.00, with z along the axis of Vzz; Nb6's d orbitals hold 4.35 electrons, and dxy + dx²−y² − (dxz + dyz)/2 − dz² is −0.01, with z along the axis of Vzz. These counts move charge from anions to cations, so they compare only between sites with like neighbours, and to about 0.03 electron. A positive imbalance makes Vzz more positive, but uneven p orbitals, which aren't counted, often outweigh it.", "Vzz at other sites: Zr +0.84, W −1.34. Vzz at W is unsure, since it changes much with the k-points.", "At another element's site that isn't called unsure, a coarser mesh of k-points may change the gradient by up to a quarter, or by 0.04 × 10²¹ V/m² where it is small."]}, "run_times": {"this_property": ["r²SCAN single point with electric field gradients, 2 runs (16 atoms): 13 s (360 k-points) and 18 s (847 k-points) on 16 vCPUs (AMD EPYC).", "r²SCAN single point (16 atoms, 768 k-points): 31 s on 16 vCPUs (AMD EPYC).", "Together these used 17 vCPU-minutes."]}}